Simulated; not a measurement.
{"formula": "ZrNiCd", "space_group": "Cmcm", "property": "optical response and colour of a metal", "method": {"name": "r²SCAN", "program": "dft", "known_error": "In our tests on 21 metals, its reflectance near 633 nm missed the measured one by 4 percentage points in the median, but by 19 to 28 in copper, TiN and AuAl₂, and in an earlier test by 38 in VN."}, "notes": ["The spectrum is that of independent particles, without local fields or spin–orbit coupling. The free electrons' damping isn't calculated, but taken as 0.1 eV. The transitions between bands are smeared by 0.1 eV, and their lifetimes, which would smooth peaks and dips, are left out.", "A reflectance is a flat surface's at normal incidence, and the colour is that of its mirror reflection in daylight. They and ε are means over polarisations. The film is free-standing and has that mean ε, and the sunlight is AM1.5G. The sphere is far smaller than the wavelength, and a value for a range is a mean over photon energy.", "The lowest plasmon is taken as the first energy at which ε₁ rises through zero with an ε₂ under 2, or under 5 if that zero is sharp. The strongest peak of energy loss can lie far higher. Over 8 eV ε₁ often grazes zero, so the plasmon can be many eV wide, and another zero could have counted. Its energy hasn't been tested against measurement."], "values": {"unscreened_plasma_energy_of_free_electrons_eV": 4.17, "least_unscreened_plasma_energy_over_polarisations_eV": 2.01, "polarisation_of_plasmon_and_onset": "along a", "lowest_plasmon_eV": 12.76, "interband_onset_eV": null, "reflectance_percent": {"450 nm": 53, "550 nm": 58, "633 nm": 60, "650 nm": 59}, "permittivity_at_633_nm": {"ε1": -0.16, "ε2": 28}, "interband_ε2": {"0.5 eV": 45, "0.75 eV": 38, "1 eV": 32, "1.25 eV": 29, "1.5 eV": 27, "2 eV": 28, "3 eV": 15, "5 eV": 6.2}, "plasmonic_quality_−ε1/ε2_at_633_nm": 0.01, "colour_CIELAB": {"L*": 81, "a*": 0, "b*": 5, "C*": 5}, "sunlight_absorbed_by_an_opaque_piece_percent": 41, "daylight_through_a_10_nm_film_percent": 20, "width_of_hyperbolic_range_eV": 0.0, "absorption_of_a_small_sphere_in_water_um2_per_um3": {"400 to 700 nm": 14, "700 to 1350 nm": 4.7}, "mean_interband_ε2_from_800_to_2500_nm": 33}, "structure": {"cell": {"a": 3.268, "b": 16.439, "c": 3.997}, "sites": [["Zr", "4c", 0, 0.0852, 0.25], ["Ni", "4c", 0, 0.4548, 0.25], ["Cd", "4c", 0, 0.2944, 0.25]], "relaxed_in": "r²SCAN", "starting_structure": "a calculated one from the Open Quantum Materials Database"}, "ground_state": {"method": "r²SCAN", "program": "dft", "energy_above_hull_meV_per_atom": 0, "magnetic_order": "none"}, "notes_on_the_results": {"notes": ["The free electrons' plasma energy is 4.17 eV (5.1 along a, 2.0 along b and 4.7 along c). The plasmon is given for light polarised along a, where the crystal conducts best. That polarisation's ε₁ first rises through zero at 1.16 eV, but with an ε₂ of 29 that is too damped to count as a plasmon. The lowest zero that is sharp, or has little loss, is the plasmon at 12.76 eV.", "Up to 8 eV, the mean ε₂ of the transitions between bands has a local peak of 7.9 at 5.5 eV. For light polarised along a, the ε₂ of the transitions between bands is already over 1 at 0.3 eV, the lowest energy that is looked at, so no onset is given. A clear window, in which it stays under 1 just above the plasmon, is looked for only where the plasmon lies under 5 eV.", "At 633 nm, by axis, ε is −4.0 + 26i along a, 4.0 + 29i along b and −0.43 + 30i along c. Depending on the polarisation, it reflects 61% along a, 57% along b and 60% along c, a contrast of 3 points by the unrounded values.", "The absorption of a small sphere of it in water has no strong, clear peak between 0.5 and 5 eV, but rises to 80 μm² per μm³ by 5 eV. The sphere's plasmon needs ε₁ near −3.5 and a small ε₂.", "From 0.3 eV, the lowest energy that is looked at, to 1.15 eV, ε₁ is negative for one polarisation and positive for another, and that is the widest of several such stretches. But to count as hyperbolic it has to be larger in size than ε₂ in both, and no such range is 0.05 eV wide. Within that stretch it comes nearest at 0.62 eV, where ε is −49 + 50i along a, 30 + 43i along b and −36 + 42i along c."]}, "run_times": {"this_property": ["r²SCAN single point with independent-particle optics (6 atoms, 560 k-points, 280-point k-mesh for the optics, 105 bands, k·p interpolation between the k-points): 95 s on 4 vCPUs (Intel Xeon)."]}}